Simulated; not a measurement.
{"formula": "Na2MnNp2S6", "space_group": "C2/m", "property": "magnetic ground state among collinear orders", "method": {"name": "r²SCAN", "program": "dft", "known_error": "On compounds of Ce, Yb and the actinides in our tests, it told rightly whether a magnet has a net moment or is an antiferromagnet in 29 of 41, and gave moments to 30 of 43 that have no magnetic order."}, "notes": ["The moments are spins alone, and a site's is that within a sphere whose radius is about 0.4 of its atom's shortest bond.", "A label such as S2 counts that element's sites, in the structure's order.", "The values with spin–orbit coupling rest on a further run, with no atom moved and the spins started along c. All the others leave it out. A small change in an actinide's spin doesn't show that the coupling matters little.", "A partly filled 5f shell has several states in r²SCAN, and a calculation can end in one that is up to 0.1 eV per atom above the lowest, with another gap and another ranking of the magnetic orders.", "The moments on neptunium are the spins alone, without the orbital moment, which opposes the spin and is usually as large or larger. The real moments on neptunium, and their order, may be quite different, or they may vanish.", "The fillings of the 5f orbitals in these states weren't compared, so some of the difference between them may not be a coupling of the spins.", "r²SCAN puts the filled 5f levels of neptunium too high and the empty ones too low, so the real gap may be much wider than r²SCAN's."], "caution": "Some of these results are doubtful; see the notes after them.", "structure": {"cell": {"a": 6.758, "b": 11.804, "c": 7.004, "beta": 108.09}, "sites": [["Na", "4g", 0, 0.1639, 0], ["Mn", "2c", 0, 0, 0.5], ["Np", "4h", 0, 0.335, 0.5], ["S", "4i", 0.2467, 0, 0.2857], ["S", "8j", 0.2361, 0.169, 0.7203]], "relaxed_in": "r²SCAN", "starting_structure": "a calculated one from the Alexandria database"}, "values": {"magnetic_order": "antiferromagnetic", "kind_of_order_is_decided_in_this_method": true, "net_moment_μB_per_formula_unit": 0.0, "site_moments_μB": {"Mn": [4.36, -4.36], "Np": [2.92, -2.92], "S2": [0.08, -0.08, 0.02, -0.02]}, "with_spin_orbit": {"sizes_of_spin_moments_μB": {"Mn": 4.36, "Np": 2.75}}, "without_it_on_the_same_k_points": {"sizes_of_spin_moments_μB": {"Mn": 4.36, "Np": 2.92}}, "list_of_orders": [{"order": "the ground state's order (spins opposed in all of the Np–Np pairs at 3.89 Å, half of the Mn–Np pairs at 3.90 Å, half of the Np–Np pairs at 3.92 Å, all of the Mn–Np pairs at 3.93 Å and none of the Mn–Mn pairs at 7.00 Å)", "energy_meV_per_magnetic_atom": -103}, {"order": "spins opposed in all of the Np–Np pairs at 3.89 Å, half of the Mn–Np pairs at 3.90 Å, half of the Np–Np pairs at 3.92 Å, all of the Mn–Np pairs at 3.93 Å and all of the Mn–Mn pairs at 7.00 Å", "energy_meV_per_magnetic_atom": -103}, {"order": "spins opposed in all of the Np–Np pairs at 3.89 Å, half of the Mn–Np pairs at 3.90 Å, half of the Np–Np pairs at 3.92 Å, none of the Mn–Np pairs at 3.93 Å and none of the Mn–Mn pairs at 7.00 Å", "energy_meV_per_magnetic_atom": -99}, {"order": "parallel spins", "energy_meV_per_magnetic_atom": 0}, {"order": "Mn opposed to Np (spins opposed in none of the Np–Np pairs at 3.89 Å, all of the Mn–Np pairs at 3.90 Å, none of the Np–Np pairs at 3.92 Å, all of the Mn–Np pairs at 3.93 Å and none of the Mn–Mn pairs at 7.00 Å)", "energy_meV_per_magnetic_atom": 37}]}, "ground_state": {"method": "r²SCAN", "program": "dft", "energy_above_hull_meV_per_atom": 41}, "notes_on_the_results": {"notes": ["By their coarse meshes of k-points, the list's energies can be several meV off.", "Spins are opposed in all of the Np–Np pairs at 3.89 Å and in half of the Mn–Np pairs at 3.90 Å. The spins form alternating (110) layers, 1.9 Å apart.", "This is the lowest state found from 13 collinear starts. The list's distances and energies, per Mn or Np atom, are from rougher runs with fewer k-points, on the structure relaxed from parallel spins. With the two compared states relaxed and with the full k-points, this state lies 105 meV per Mn or Np atom below parallel spins. The list leaves out further states, from −99 up. In the list, the states at 0 and +37 are metals."]}}